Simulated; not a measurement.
{"step": "Si–H + H′₂ → Si–H′ + HH′", "site": "a dangling bond on Si, backed by two Si and one O", "place": "0.6 Å into the Si from interface 2, the lower (001) face of Si under HfSiO₄", "stack": "HfSiO₄ on Si(001)", "series": ["a molecule that takes the H off one passivated site (at H120, a dangling bond on Si, backed by two Si and one O) in a stack of HfSiO₄ on Si(001), by the molecule", "the step X–H + H′₂ → X–H′ + HH′ (X is the site's own atom), at the dangling bonds in a stack of HfSiO₄ on Si(001)"], "model": "The clean cell has 234 atoms and is 10.9 × 10.9 Å in the plane. It repeats 17 Å of Si and 16 Å of amorphous HfSiO₄, with no vacuum. The cell is a periodic stack of 17 Å of Si(001), at its own r²SCAN lattice in the plane, and 16 Å of amorphous HfSiO₄, of about 5.5 g/cm³. The channel's two faces have 24 Si–O and 4 Si–H bonds, and 2 Si–Si between their own atoms. The film has just enough oxygen to close every shell. The learned potentials NEP89 and PET-MAD melted the film and cooled it over about 160 ps, with restraints that kept the faces' chosen bonds, the layers and a small dipole, and kept it from crystallising. It was chosen from several such quenches for a clean gap and a weak field in the channel, in r²SCAN. r²SCAN made and undid 24 defects in it, to let it settle, and relaxed its atoms and its period. A real interface has many local structures, and this is only one model.", "method": "Plane-wave PAW DFT in our DFT code, with waves that fade out about a cutoff of 510 eV and end at 561, the one k-point (¼, ¼, ¼) and 0.01 eV of Gaussian smearing. A model of springs sketched routes for this step, with its possible partners and the sides from which they meet. A learned potential followed those, and proposed 2 routes. The meta-GGA r²SCAN took a single point at each one's top, and relaxed the ends of each, with all atoms free in a fixed lattice. It ran a climbing-image nudged elastic band of five inner images on 1 of them. The screened hybrid HSE06 then relaxed that route's ends and band again. The values in the double range-separated hybrid HISS are single points on HSE06's structures. The values in r²SCAN+rVV10 and the GGA RPBE are single points on r²SCAN's structures. The periodic images of each stage's fitted dipole are removed by this study's own model of layered dielectrics. Every functional's start, top and end were solved with a search for lower electronic states. This is one step at one site of one model, and another mechanism can be lower. The energies have no vibrations, tunnelling or temperature.", "known_errors": "Against 10 measured activation energies of H₂'s reaction with dangling bonds and of the H's loss, with zero-point terms, HSE06 was 0.35 eV off on average (16% of their size). That missed our marks, but beat predicting no change between like cases. The others' mean misses were: HISS 0.36 eV (17%), r²SCAN 0.39 eV (18%). At the Si and Ge of a channel, its barriers counted from H₂ in the gas were on average 0.33 eV too low (21%), and its energies to free an H atom 0.48 eV too high (18%). Some of the measured barriers count from H₂ dissolved in the oxide, which could move that first error by 0.1 eV (6%) either way. Those are all in Si, SiGe, SiC or SiO₂, and no other material's, passivant's or step's energy was checked. In 162 cases drawn at random, a wider search from another seed found a top over 0.1 eV lower in r²SCAN for 11, by up to 1.05 eV (65% of its barrier). In 124 cases, VASP's r²SCAN barrier on the same structures differed by 0.01 eV on average (0.9%).", "conventions": "The reaction energy is the end's less the start's. Each is this route's own local minimum, with the reactants or the products side by side, and their lowest form can lie well under it. Atoms keep their numbers in the clean stack, but for added ones and the site's own H, which follow those, and z runs across the layers. Each near atom is given in one periodic image, so a bond may cross the cell's edge. An IAO charge is an atom's charge in our DFT code's intrinsic atomic orbitals.", "bonds_in_HSE06": {"broken": ["Si2–H235", "Hf218–H237", "H236–H237"], "formed": ["Si2–H236", "H235–H237"]}, "barrier_eV": {"HSE06": 2.02, "HISS": 2.21, "r²SCAN": 2.04, "r²SCAN+rVV10": 2.04, "RPBE": 1.9}, "reverse_barrier_eV": {"HSE06": 2.03, "HISS": 2.2, "r²SCAN": 2.04, "r²SCAN+rVV10": 2.04, "RPBE": 1.99}, "reaction_energy_eV": {"HSE06": -0.01, "HISS": 0.01, "r²SCAN": -0.01, "r²SCAN+rVV10": -0.01, "RPBE": -0.09}, "eV over the neutral passivated site alone and H₂ in the gas": {"start": {"HSE06": 0.23, "HISS": 0.16, "r²SCAN": 0.15, "r²SCAN+rVV10": 0.05, "RPBE": 0.57}, "top": {"HSE06": 2.25, "HISS": 2.37, "r²SCAN": 2.19, "r²SCAN+rVV10": 2.08, "RPBE": 2.47}, "end": {"HSE06": 0.22, "HISS": 0.17, "r²SCAN": 0.14, "r²SCAN+rVV10": 0.04, "RPBE": 0.48}}, "agreement_of_the_functionals": {"spread_of_the_barrier": "0.31 eV, or 15% of HSE06's barrier", "all_give_the_reaction_energy_one_sign": false}, "paths": {"HSE06": {"distance_along_it_angstrom": [0.0, 0.4, 2.42, 4.07, 5.55, 7.9, 8.4], "uncorrected_energy_eV": [0.0, 0.01, 1.02, 2.02, 0.28, 0.0, -0.02], "lengths_angstrom": {"Si2–H235": [1.48, 1.48, 1.5, 1.7, 2.55, 3.39, 3.69], "Si2–H236": [2.68, 2.7, 2.46, 1.67, 1.47, 1.47, 1.47], "Hf218–H237": [2.35, 2.38, 3.24, 4.34, 5.22, 4.91, 4.75], "H235–H237": [2.69, 2.47, 1.76, 1.22, 0.75, 0.74, 0.74], "H236–H237": [0.75, 0.75, 0.74, 0.93, 1.93, 2.08, 1.94]}}, "r²SCAN": {"distance_along_it_angstrom": [0.0, 1.14, 2.42, 3.87, 5.31, 6.75, 8.32], "uncorrected_energy_eV": [0.0, 0.13, 0.89, 2.04, 0.34, 0.23, -0.01], "lengths_angstrom": {"Si2–H235": [1.48, 1.49, 1.51, 1.7, 2.52, 2.89, 3.74], "Si2–H236": [2.69, 2.95, 2.51, 1.68, 1.47, 1.46, 1.47], "Hf218–H237": [2.37, 2.7, 3.32, 4.22, 5.16, 4.94, 4.73], "H235–H237": [2.67, 1.99, 1.74, 1.19, 0.75, 0.74, 0.74], "H236–H237": [0.75, 0.75, 0.75, 0.95, 1.91, 2.0, 1.96]}}}, "hydrogen's_vibrations_in_r²SCAN": {"moving_atoms_with_all_others_held": ["H235", "H236", "H237"], "harmonic_modes_per_cm": {"start": [218, 301, 410, 658, 715, 756, 804, 2202, 4231], "top": ["1086i", 276, 604, 698, 1118, 1264, 1507, 1883, 2159], "end": [55, 221, 391, 438, 475, 675, 747, 2263, 4390]}, "zero_point_energy_to_add_eV": {"barrier": {"H": -0.049, "D": -0.034}, "reverse_barrier": {"H": -0.009, "D": -0.006}, "reaction_energy": {"H": -0.04, "D": -0.028}}}, "rates": {"about": "Estimates as (kT/h) exp(−barrier/kT), with any zero-point term above, and with no entropy or tunnelling. They are for atoms that already lie as at that end, so the supply of a reactant isn't in them. A barrier under 0.15 eV has none, nor has a path with no top between its ends, or an end that is held or that lies over a dip. The isotope ratio is from the harmonic partition functions of the modes above. An error of 0.1 eV is a factor of 18 at 125 °C, and of 6 at 400 °C.", "forward at 125 °C": {"log10_per_second": {"HSE06": -12.0, "HISS": -14.4, "r²SCAN": -12.3, "r²SCAN+rVV10": -12.3, "RPBE": -10.5}, "spread_in_decades": 3.9, "rate_over_that_with_D_for_every_moving_H": 2.4}, "forward at 400 °C": {"log10_per_second": {"HSE06": -1.6, "HISS": -3.0, "r²SCAN": -1.8, "r²SCAN+rVV10": -1.8, "RPBE": -0.7}, "spread_in_decades": 2.3, "rate_over_that_with_D_for_every_moving_H": 2.1}, "reverse at 125 °C": {"log10_per_second": {"HSE06": -12.7, "HISS": -14.8, "r²SCAN": -12.8, "r²SCAN+rVV10": -12.8, "RPBE": -12.2}, "spread_in_decades": 2.6, "rate_over_that_with_D_for_every_moving_H": 2.2}, "reverse at 400 °C": {"log10_per_second": {"HSE06": -2.0, "HISS": -3.3, "r²SCAN": -2.1, "r²SCAN+rVV10": -2.1, "RPBE": -1.7}, "spread_in_decades": 1.6, "rate_over_that_with_D_for_every_moving_H": 2.1}}, "electrons_in_HSE06": {"gap of Si, eV": 1.13, "start": {"iao_charges": {"H235": -0.12, "H236": 0.05, "H237": 0.01, "Si2": 0.66}}, "top": {"iao_charges": {"H235": -0.23, "H236": -0.07, "H237": 0.15, "Si2": 0.71}}, "end": {"iao_charges": {"H235": 0.02, "H236": -0.13, "H237": -0.01, "Si2": 0.68}}}, "ends_in_HSE06": {"start": [{"atom": "H235", "bonds_angstrom": {"Si2": 1.482}}, {"atom": "H236", "bonds_angstrom": {"H237": 0.753}}, {"atom": "H237", "bonds_angstrom": {"H236": 0.753, "Hf218": 2.352}, "bond_angles_degrees": [89.9]}, {"atom": "Si2", "bonds_angstrom": {"H235": 1.482, "O117": 1.647, "Si10": 2.307, "Si9": 2.312}, "bond_angles_degrees": [104.7, 105.5, 107.4, 108.9, 111.3, 118.2]}], "end": [{"atom": "H235", "bonds_angstrom": {"H237": 0.744}}, {"atom": "H236", "bonds_angstrom": {"Si2": 1.472}}, {"atom": "H237", "bonds_angstrom": {"H235": 0.744}}, {"atom": "Si2", "bonds_angstrom": {"H236": 1.472, "O117": 1.644, "Si9": 2.313, "Si10": 2.326}, "bond_angles_degrees": [106.4, 107.1, 107.5, 109.8, 110.2, 115.4]}]}, "near_atoms_in_HSE06_angstrom": {"start": {"H237": [-2.1, 0.68, -1.83], "H236": [-1.81, 1.17, -1.34], "H235": [-0.17, 0.18, -0.02], "Si2": [-0.82, 0.86, 1.13], "O210": [-0.26, -1.45, -1.81], "O117": [-1.89, 1.95, 0.52], "O148": [0.59, 1.19, -2.55], "Si228": [0.47, -0.41, -2.84], "Si10": [0.76, 2.13, 2.23], "Si9": [-2.08, -0.63, 2.37], "O123": [2.01, -2.71, -0.81], "O119": [-2.85, -2.18, -0.31], "Si5": [2.5, -2.67, 0.74], "O180": [1.69, -1.27, -3.34], "Si13": [3.37, -0.78, 2.04], "O125": [2.12, 3.29, -0.8], "O161": [-0.73, -0.1, -4.01], "Hf218": [-1.28, 1.98, -3.61], "Si3": [-2.87, 3.22, 0.8], "O229": [-2.46, -1.76, -3.19], "Hf225": [1.83, 2.93, -2.7], "O124": [4.33, 1.13, -0.44], "O176": [-0.25, 3.59, -2.74], "O130": [3.42, 1.72, -2.85], "O121": [-2.76, 3.98, -0.64], "O195": [-3.24, 1.14, -3.71], "Si17": [-3.44, 0.82, 3.59], "Si129": [-1.65, -1.34, -4.57], "Si6": [5.0, 0.48, 0.91], "Si199": [4.73, 1.31, -1.98], "O216": [-2.77, 3.51, -3.34], "Hf224": [-4.35, -1.0, -3.76], "Si182": [-4.11, 2.54, -3.5], "O173": [-4.99, 2.46, -2.13]}, "top, those over 0.1 Å from the start": {"H237": [0.0, 0.0, 0.0], "H236": [-0.5, 0.62, -0.48], "H235": [0.36, -0.42, 1.08], "O117": [-1.96, 1.88, 0.57], "O195": [-3.15, 1.12, -3.53]}, "end, those over 0.1 Å from the start": {"H237": [1.6, 0.01, -0.38], "H236": [-0.31, 0.11, -0.07], "H235": [2.29, 0.14, -0.64], "Si2": [-0.92, 0.83, 1.06], "O117": [-1.99, 1.9, 0.4], "O195": [-3.17, 1.13, -3.52]}}, "run_times": ["r²SCAN relaxation in our DFT code (234 atoms): 97 s on 16 vCPUs (AMD EPYC).", "r²SCAN single point with a search for lower states in our DFT code, 4 runs (234 to 236 atoms): 191 to 226 s each on 16 vCPUs (AMD EPYC).", "sketches of the reaction's routes from a model of springs: 3 s on 2 vCPUs (Intel Xeon).", "searches for saddles and their ends with a learned potential, and not DFT (236 atoms): 68 s on one shared H100.", "r²SCAN single point in our DFT code, 2 runs (236 atoms): 69 to 125 s each on 16 vCPUs (AMD EPYC, Intel Xeon).", "r²SCAN relaxation of a reaction's end in our DFT code, 4 runs (236 atoms): 143 to 323 s each on 16 vCPUs (AMD EPYC, Intel Xeon 6975P-C).", "r²SCAN elastic band in our DFT code (236 atoms): 1,220 s on 16 vCPUs (AMD EPYC).", "HSE06 relaxation in our DFT code (234 atoms): 419 s on 16 vCPUs (AMD EPYC).", "HSE06 single point with a search for lower states in our DFT code (234 atoms): 46 s on one H200.", "HSE06 relaxation of a reaction's end in our DFT code, 2 runs (236 atoms): 17 to 19 s each on one H100.", "HSE06 elastic band in our DFT code (236 atoms): 146 s on one H100.", "HSE06 single point with a search for lower states in our DFT code, 3 runs (236 atoms): 48 s each on one H100.", "HISS single point with a search for lower states in our DFT code, 4 runs (234 to 236 atoms): 65 to 94 s each on one H100.", "RPBE single point with a search for lower states in our DFT code, 4 runs (234 to 236 atoms): 109 to 173 s each on 16 vCPUs (AMD EPYC, Intel Xeon 6975P-C).", "r²SCAN+rVV10 single point with a search for lower states in our DFT code, 4 runs (234 to 236 atoms): 140 to 238 s each on 16 vCPUs (AMD EPYC, Intel Xeon).", "r²SCAN displacements of hydrogen in our DFT code, 3 runs (236 atoms): 430 to 485 s each on 16 vCPUs (AMD EPYC)."]}